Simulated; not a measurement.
{"formula": "Fe2BP3O12", "space_group": "P6_3/m", "property": "an insulator's band gap by Slater's half-occupation idea, a semilocal stand-in for GW", "method": {"name": "the DFT-1/2 method, starting from the crystal as relaxed in r²SCAN+U (U = 2.5 eV on Fe)", "program": "VASP 6.6.1; Quantum ESPRESSO 7.5 for the free atoms' tabulated potentials", "run_in": "PBEsol-1/2", "in_general": "Ferreira, Marques and Teles's method (2008) adds to PBEsol the change in an atom's potential on losing half an electron, cut off to give the widest gap. It is self-consistent, without spin–orbit coupling. Against Tran and Blaha's measured gaps (2017), ours average 0.3 eV too wide for 32 semiconductors (at worst 1.0), and too narrow for five wide-gap oxides (0.5), seven wide-gap halides (1.0), and copper(I) oxide and halides (0.9). Quantum ESPRESSO's atomic code gives that change in the potential, and VASP the levels. Our own scripts trim the change, add it to the PAW data, choose the shells and radii, and find the band edges.", "caveats": ["The method is poor for magnets. In our tests the gaps of Fe₂O₃, MnO and NiO lay 0.6, 1.6 and 3.3 eV under the measured ones, Cr₂O₃'s wasn't widened, and CoO's and EuO's stayed closed. Both spins have the same correction here, but Doumont, Tran and Blaha (2019) did little better on the first five with one that depends on the spin. It can also err the other way: ferromagnetic GdN got a least direct gap of 1.9 eV, for a measured optical gap of 0.9 (Trodahl et al., 2007).", "Its base functional and its rule for d shells were kept here partly because the alternatives overshot measured gaps further, and this crystal may have been among those compared."]}, "notes": ["The method is poor for magnets. In our tests the gaps of Fe₂O₃, MnO and NiO lay 0.6, 1.6 and 3.3 eV under the measured ones, Cr₂O₃'s wasn't widened, and CoO's and EuO's stayed closed. Both spins have the same correction here, but Doumont, Tran and Blaha (2019) did little better on the first five with one that depends on the spin. It can also err the other way: ferromagnetic GdN got a least direct gap of 1.9 eV, for a measured optical gap of 0.9 (Trodahl et al., 2007)."], "caution": "Some of these results are doubtful; see the notes after them.", "values": {"band_gap_in_PBEsol-1/2_in_eV": 2.39, "excess_of_the_least_direct_gap_over_the_band_gap_in_PBEsol-1/2_in_eV": 0.02}, "structure": {"cell": {"a": 8.037, "c": 7.44}, "sites": [["Fe", "4f", "1/3", "2/3", 0.0485], ["B", "2a", 0, 0, 0.25], ["P", "6h", 0.3601, 0.0452, 0.25], ["O", "6h", 0.0577, 0.1903, 0.25], ["O", "6h", 0.1251, 0.5219, 0.25], ["O", "12i", 0.1629, 0.7298, 0.5798]], "relaxed_in": "r²SCAN+U (U = 2.5 eV on Fe)", "starting_structure": "a measured one from the Crystallography Open Database"}, "notes_on_the_results": {"notes": ["Band gap in PBEsol-1/2, by VASP, on the structure and in the magnetic order that r²SCAN+U gave: 2.39 eV, indirect, from a point near k = (0.27, 0.33, 0.39) to Γ. The least direct gap is 2.40 eV, at A. Here k is in the reciprocal axes of the conventional cell.", "In plain PBEsol, the valence top's projection on the atoms' orbitals is 55% O p and 40% Fe d. Half an electron was taken from O 2p.", "The radii were scanned on a coarser k-mesh, where plain PBEsol gives a gap of 1.23 eV. With O 2p's potential cut off at 1.30, 1.53 and 1.79 Å, the gap is 2.31, 2.39 and 2.18 eV, against 1.23 without it, so 1.48 Å was taken, at the peak of a curve through those. With Fe 3d's potential cut off at 0.48, 0.56 and 0.66 Å, the gap is 2.31, 2.24 and 2.14 eV, against 2.39 without it, so it was left out.", "With the correction, the projection is 54% Fe d and 41% O p at the valence top, and 93% Fe d at the conduction bottom. Both edges have much Fe d in them. The correction lowers all of a shell's orbitals alike, so the method is unreliable for such a gap.", "Band gap in r²SCAN+U itself, by our DFT code in the ground state: 2.99 eV, indirect, from L to Γ.", "Moments within atomic spheres in PBEsol-1/2: Fe 4.05 μB (r²SCAN+U has 4.02)."], "on_the_method": {"caveats": ["With the correction, the projection is 54% Fe d and 41% O p at the valence top, and 93% Fe d at the conduction bottom. Both edges have much Fe d in them. The correction lowers all of a shell's orbitals alike, so the method is unreliable for such a gap."]}}, "run_times": {"this_calculation": ["VASP, PBEsol-1/2 ground state and band-edge search, with the coarser runs that choose the correction (36 atoms, 3×3×3 k-mesh, spin-polarised): 80 min on 16 vCPUs (Intel Xeon)."]}}